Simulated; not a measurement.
{"formula": "Co", "space_group": "P6_3/mmc", "property": "magnetic ground state among collinear orders", "method": {"name": "r²SCAN", "program": "dft", "known_error": "On metals of V to Ni other than oxides and halides in our tests, it told rightly whether a magnet has a net moment or is an antiferromagnet in 82 of 96, made strong magnets' net moments 14% too large on average, and gave moments to 13 of 22 that have no magnetic order."}, "notes": ["The moments are spins alone, and a site's is that within a sphere whose radius is about 0.4 of its atom's shortest bond.", "Moments that are too large can reverse the polarisation's sign, as they do in iron.", "A real form can lie above another if it is made at high pressure or temperature. DFT can also misrank two forms, as r²SCAN puts rutile above anatase, and hcp Co above bcc.", "In our tests r²SCAN made most magnetic metals' net moments too large, a few by over half. A weak moment can be several times too large, and even a large one may not be real."], "caution": "Some of these results are doubtful; see the notes after them.", "values": {"magnetic_order": "ferromagnetic", "kind_of_order_is_decided_in_this_method": true, "net_moment_μB_per_formula_unit": 1.75, "magnetisation_T": 1.92, "site_moments_μB": {"Co": 1.89}, "spin_polarisation_at_fermi_level_percent": -68, "list_of_orders": [{"order": "parallel spins", "energy_meV_per_magnetic_atom": 0}, {"order": "spins opposed in 1/4 of the Co–Co pairs at 2.47 Å, half at 3.49 Å and 1/3 at 4.28 Å", "energy_meV_per_magnetic_atom": 176}, {"order": "spins opposed in half of the Co–Co pairs at 2.47 Å, 2/3 at 3.49 Å and 5/9 at 4.28 Å", "energy_meV_per_magnetic_atom": 274}, {"order": "spins opposed in half of the Co–Co pairs at 2.47 Å, all at 3.49 Å and 2/3 at 4.28 Å", "energy_meV_per_magnetic_atom": 310}]}, "measured": ["The measured magnetic order is ferromagnetic (quoted by Roman et al., arXiv:0905.0152, 2009).", "The measured net moment is 1.71 μB per formula unit, at 80 to 200 K (quoted by Antonov et al., Journal of Alloys and Compounds, 2022).", "A real order can be non-collinear, or repeat over a longer distance than any of the few arrangements that are calculated.", "A measured moment includes the orbital part, which a calculation without spin–orbit coupling leaves out.", "Measured: ordered moment 1.72 μB (for Co, 0 K, neutron diffraction).", "Measured: saturation magnetisation 1.817 T (low-temperature limit).", "Measured: saturation magnetisation 1.82 T (hcp, 298 K).", "Measured: saturation magnetisation 1.759 T (300 K).", "Measured: saturation moment per atom 1.7 μB (hcp).", "Measured: saturation moment per atom 1.7 μB (bulk).", "Measured: saturation moment per atom 1.72 μB (single crystal, Magnetization curves down to 2.4 K)."], "structure": {"cell": {"a": 2.471, "c": 4.018}, "sites": [["Co", "2c", "1/3", "2/3", 0.25]], "relaxed_in": "r²SCAN", "starting_structure": "a measured one from the Crystallography Open Database"}, "ground_state": {"method": "r²SCAN", "program": "dft", "energy_above_hull_meV_per_atom": 34}, "notes_on_the_results": {"notes": ["By their coarse meshes of k-points, the list's energies can be several meV off.", "The polarisation is averaged over about 0.1 eV, and is negative since it favours the minority spin.", "The crystal lies 34 meV per atom above another structure of this formula, one from the Materials Project in space group Im-3m.", "This is the lowest state found from nine collinear starts. The list's distances and energies, per Co, are from rougher runs with fewer k-points, on the structure relaxed from parallel spins. With the two compared states relaxed and with the full k-points, the best other state lies 141 meV per Co higher. The list leaves out further states, from +323 up."]}}